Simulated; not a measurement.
{"property": "adsorption energy", "adsorbate": "Sn(NMe2)4", "adsorbate_name": "tetrakis(dimethylamido)tin", "adsorbate_formula": "C8H24N4Sn", "surface": "α-quartz SiO₂(0001) with 9.7 geminal silanols per nm²", "series": ["Adsorption of Sn(NMe2)4 on hydroxylated SiO₂, changing its form and face"], "definition": "The energy of the slab with one adsorbate, less those of the relaxed clean slab and the free adsorbate, so that a negative one means binding. It has no zero-point, thermal or spin–orbit term.", "method": "Plane-wave PAW DFT, with a dipole correction and Gaussian smearing of 0.01 eV, extrapolated to none. r²SCAN+rVV10 relaxed the slabs at a cutoff of 570 eV with the Γ point. rev-vdW-DF2, RPBE-D3, HSE06-D3 and ωB97M-V are self-consistent single points on those structures, at 510 eV (570 for ωB97M-V). D3 is the dftd3 library's, with zero damping for RPBE and Becke–Johnson damping for HSE06. The free adsorbate is in a box, at Γ, relaxed from a conformer that the learned potential OrbMol chose. The DFT code's cutoffs are the middle of a smooth edge, and its single points have its search for lower electronic states. The slab's runs have no spin, and that with the adsorbate was tested for a magnetic state.", "slab": "The slab was cut from the bulk crystal, with five planes of Si. Its lowest layers are held at the bulk's places, and their cut bonds are capped with OH. Its top was annealed with the learned potential PET-MAD-S 1.6, and r²SCAN+rVV10 then chose among several forms. Its cell has 35 Si, 84 O and 28 H, and one adsorbate on one side, which is 0.70 per nm².", "search": "The learned potential PET-MAD with D3 and another learned potential proposed poses from 240 starts and 48 further moves. DFT took a few steps in 13 trials, and went on to relax 9. The search was for the whole molecule, and didn't look for its reactions, whose products may lie much lower. Starts were put in contact, so a barrier may lie between the gas and a structure here.", "known_errors": "Against 14 measured energies of small molecules on hydroxylated silica, r²SCAN+rVV10 failed our check. It missed them by 0.51 eV on average (95% of their mean), mostly binding too strongly, and changes between like cases by 0.30 eV (326%). The other methods' errors in the energies were 83% in rev-vdW-DF2, 78% in RPBE-D3, 101% in HSE06-D3 and 93% in ωB97M-V. All but one of those cases set a powder against the best site of a small patch of glass, which has deep hollows and strained Si. They leave out additions across a Si–O bond, by a rule made after the first results. On quartz, the one crystal, r²SCAN+rVV10's error was 5%. None of those adsorbates had Sn. In 76 adsorptions of molecules on silicon and, less often, its oxide and nitride, mostly weak ones, the mean differences from our values corrected to CCSD(T) were 8% (0.05 eV) for r²SCAN+rVV10, 10% for rev-vdW-DF2, 12% for ωB97M-V, 15% for RPBE-D3 and 17% for HSE06-D3. In 70 random cases, two searches that were at least as thorough as this one differed by over 0.05 eV in five (by up to 1.2 eV, or about 50%), and in a sixth only one of them found a minimum with the molecule whole. So a lower structure is missed in a few per cent or more. In 25 cases, 1.3 to 2 times the area moved the energy by 0.02 eV on average (1%), and 0.19 at most. In 27 cases on nine crystalline faces, a slab half as thick again moved it by 0.01 eV on average (1%) and 0.08 at most, but on rutile TiO₂(110) the thickness moved it by up to 0.3 eV (12%).", "adsorption_energy_eV": {"r²SCAN+rVV10": -1.02, "rev-vdW-DF2": -0.88, "RPBE-D3": -0.88, "HSE06-D3": -0.96, "ωB97M-V": -0.93}, "agreement": "The 5 functionals agree on the sign. They span 0.14 eV, or 14% of r²SCAN+rVV10's value.", "lower_product_from_another_start": {"about": "So in r²SCAN+rVV10 the whole adsorbate is at best metastable. The barrier to this wasn't calculated and may be high, and other products may lie lower.", "binding": "It has become C8H26N4Sn (with H2 from the slab, bonded to the surface's O). Within the slab 3 O–H bonds opened and 1 O–H bond formed.", "energy_from_the_same_zero_eV": {"r²SCAN+rVV10": -1.98, "rev-vdW-DF2": -1.67, "RPBE-D3": -1.63, "HSE06-D3": -1.76, "ωB97M-V": -1.87}}, "log10_of_the_desorption_rate_per_s": {"about": "Only an estimate, which takes the binding energy for the barrier. Its prefactor of 1e16 per second is assumed, and could be off by two or three powers of ten. Each 0.1 eV of error in the energy is about another, and r²SCAN+rVV10 mostly binds too strongly, so the true rate is probably higher, and may lie outside the range. A reaction may come first.", "150 °C": {"r²SCAN+rVV10": 4, "range_over_the_functionals": [4, 6]}, "300 °C": {"r²SCAN+rVV10": 7, "range_over_the_functionals": [7, 8]}}, "in_r²SCAN+rVV10": {"geometry": {"about": "A bond here is a distance within 0.4 Å of the sum of two covalent radii, or 0.3 Å with H.", "binding": "No atom of it is within bonding distance of the surface. It accepts 2 hydrogen bonds.", "hydrogen_bonds_ang": [{"surface O–H···N": 1.65}, {"surface O–H···N": 1.7}], "height_of_its_lowest_C_over_the_outermost_O_ang": 2.21, "its_most_changed_bonds_free_and_adsorbed_ang": {"Sn–N": [[2.033, 2.086], [2.033, 2.078], [2.033, 2.005], [2.033, 2.033]], "C–N": [[1.45, 1.471], [1.451, 1.472], [1.451, 1.47], [1.451, 1.466]], "C–H": [[1.102, 1.088], [1.102, 1.09], [1.091, 1.099], [1.102, 1.095]]}, "largest_move_in_the_slab_but_for_H_ang": {"O": 0.52}, "shortest_distance_to_its_periodic_images_ang": 6.07}, "parts_of_the_energy_eV": {"straining_the_slab": 0.72, "straining_the_adsorbate": 0.25, "between_its_periodic_images_without_the_slab": -0.01, "joining_the_two_in_those_shapes": -1.98}, "rVV10's_term_within_the_whole_eV": -0.58, "bader_charges_e": {"net_on_the_adsorbate's_atoms": 0.17, "at_its_closest_bonds_before_and_after": {"surface H (which had bonds to 1 O)": [0.64, 0.64], "adsorbate N (which had bonds to 2 C and 1 Sn)": [-1.24, -1.18]}}, "dipole_of_the_free_adsorbate_debye": 0.0, "shift_of_the_vacuum_level_on_adsorption_eV": -1.05, "structure": {"about": "In Å, from the slab's nearest atom, with z along the outward normal.", "cell_ang": [[12.878, 0.0, 0.0], [-6.439, 11.153, 0.0], [0.0, 0.0, 33.0]], "adsorbate": ["Sn -2.08 -0.99 2.37", "C -1.26 1.63 1.24", "N -0.70 0.29 1.46", "C 0.49 0.38 2.32", "H -0.51 2.26 0.75", "H -1.55 2.13 2.17", "H -2.13 1.58 0.58", "H 0.90 -0.61 2.50", "H 0.28 0.86 3.28", "H 1.25 0.98 1.81", "C -1.40 -1.15 5.30", "N -2.30 -0.55 4.34", "C -2.73 0.77 4.76", "H -1.02 -2.10 4.93", "H -1.93 -1.34 6.25", "H -0.53 -0.51 5.53", "H -1.88 1.45 4.94", "H -3.37 1.24 4.01", "H -3.30 0.71 5.69", "C -0.31 -3.19 1.31", "N -1.21 -2.81 2.38", "C -1.93 -3.94 2.93", "H -0.83 -3.71 0.50", "H 0.19 -2.31 0.89", "H 0.46 -3.86 1.69", "H -2.50 -4.49 2.17", "H -2.62 -3.62 3.72", "H -1.22 -4.64 3.39", "C -4.72 -2.08 1.65", "N -3.93 -0.85 1.44", "C -4.74 0.31 1.80", "H -5.07 -2.17 2.69", "H -4.13 -2.96 1.39", "H -5.60 -2.05 1.01", "H -5.10 0.26 2.84", "H -5.62 0.35 1.15", "H -4.19 1.24 1.65"], "nearest_atoms_of_the_slab": ["H 0.00 0.00 0.00", "H -3.39 -0.72 -0.17", "H 0.37 -4.96 -0.99", "H 0.89 1.76 -1.03", "H -4.20 -3.52 -0.89", "O -3.26 -3.64 -0.68", "H 1.65 -3.02 -1.01", "H -5.22 1.61 -1.01", "O 1.22 2.69 -1.15", "O 0.61 0.17 -0.80", "O -1.44 -5.44 -1.37", "O -4.26 1.79 -0.98", "O 2.03 -2.12 -1.07", "O -2.93 -0.54 -1.05", "O 1.32 -4.75 -0.92", "O -6.24 -3.73 -1.20", "Si -2.32 -4.17 -1.89", "O -7.14 1.05 -1.18", "Si -3.37 0.74 -1.90", "O -1.14 -3.15 -2.33", "H -7.54 0.17 -1.02", "H -3.82 3.40 -1.04", "O -2.04 1.53 -2.39", "O -7.87 -1.58 -0.87", "O -0.51 4.78 -0.87", "H -1.47 4.60 -0.92", "H -1.87 -6.26 -1.07", "Si 0.43 3.89 -1.89"]}}, "orbital_levels_from_the_vacuum_eV": {"about": "A thin slab's edges differ from a thick crystal's, and may be those of either face. An empty level within 1.2 eV of the vacuum is left out.", "r²SCAN+rVV10": {"clean_slab_over_the_whole_zone": {"highest_filled": -8.37, "lowest_empty": -1.91}, "free_adsorbate": {"highest_filled": -4.72}, "with_the_adsorbate_on_the_mesh": {"highest_filled": -4.94, "lowest_empty": -1.28, "shares_of_those_on_the_adsorbate": [0.99, 0.96]}}, "HSE06": {"clean_slab_over_the_whole_zone": {"highest_filled": -9.29, "lowest_empty": -1.64}, "free_adsorbate": {"highest_filled": -5.41}, "with_the_adsorbate_on_the_mesh": {"highest_filled": -5.61, "shares_of_those_on_the_adsorbate": [0.99]}}}, "runs_below": "They are those on the slab with its adsorbate, and any that ran out of memory. The references' had like inputs, and are left out with their warnings. The first steps were stopped after six on purpose, which the DFT code can call a failure.", "run_times": ["run in the DFT code that needed more memory, 4 runs: 44 to 149 s each on 8 vCPUs (AMD EPYC).", "relaxations with a learned potential, and not DFT (184 atoms): 88 s on one shared H100.", "search for poses with the learned potential PET-MAD-S 1.6.0 and D3 (184 atoms): 2,780 s on 16 vCPUs (AMD EPYC).", "r²SCAN+rVV10 first steps from several poses in the DFT code, 4 runs (184 atoms): 219 to 524 s each on 8 vCPUs (AMD EPYC).", "r²SCAN+rVV10 relaxation, 9 runs (184 atoms): 256 to 919 s each on 8 vCPUs (AMD EPYC).", "r²SCAN+rVV10 single point, 3 runs (184 atoms): 69 to 147 s each on 16 vCPUs (AMD EPYC).", "rev-vdW-DF2 and RPBE single points, 2 runs (184 atoms): 74 to 82 s each on 8 vCPUs (AMD EPYC).", "HSE06 single point, 2 runs (184 atoms): 16 to 18 s each on one H200.", "ωB97M-V single point, 2 runs (184 atoms): 26 s each on one H200."]}